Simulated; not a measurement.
{"formula": "NaH", "space_group": "Fm-3m", "property": "relaxed structure and ground state", "method": {"name": "B3LYP", "program": "dft", "in_general": "The crystal is relaxed with density functional theory in a plane-wave PAW code, using B3LYP, a hybrid functional that was fitted to molecules, with a fifth of exact exchange, with spin. DFT starts from a learned potential's guess (PET-MAD or PET-OMat) where that lies near the starting structure, and from the starting structure too where the guess goes far. A few collinear magnetic orders are tried wherever a moment survives, and the relaxation keeps the starting symmetry unless such an order lowers it. All this is at 0 K, for perfectly ordered crystals, without zero-point energy, spin–orbit coupling, a Hubbard U or long-range dispersion forces. Here r²SCAN relaxes each crystal first and searches its magnetic orders. B3LYP then relaxes it again on a coarser k-mesh, and its energy is corrected to the usual mesh by the change that r²SCAN shows between the two. In HSE06, where we tested it, that leaves an error of about 2 meV per atom in an insulator, and up to 20 in a metal. Where both functionals give a crystal no moments and a gap of over 0.15 eV, and r²SCAN shows that the coarser mesh displaces its structure, that is corrected in the same way."}, "structure": {"cell": {"a": 4.808}, "sites": [["Na", "4a", 0, 0, 0], ["H", "4b", 0.5, 0.5, 0.5]], "relaxed_in": "B3LYP", "starting_structure": "a measured one from the Crystallography Open Database", "before_relaxation": {"space_group": "Fm-3m", "cell": {"a": 4.88}, "sites": [["Na", "4a", 0, 0, 0], ["H", "4b", 0.5, 0.5, 0.5]]}}, "values": {"volume_Å3_per_atom": 13.89, "density_g_per_cm3": 1.43, "formation_energy_eV_per_atom": -0.312, "band_gap_eV": 5.49, "least_direct_gap_eV": 6.37, "magnetic_order": "none"}, "measured": ["Measured at an unlisted temperature: a = 4.880 Å (Wyckoff, Crystal Structures, volume 1, 1963; COD 9008680). The relaxed volume is 4.4% smaller."], "notes_on_the_results": {"notes": ["Relaxed NaH: space group Fm-3m, 2 atoms in the primitive cell, 13.89 Å³ per atom, 1.43 g/cm³", "Neighbours: Na has 6 H at 2.40 Å [NaH₆ octahedron]. H has 6 Na at 2.40 Å. The shortest Na–Na distance is 3.40 Å.", "Formation energy: −0.312 eV per atom, from bcc Na (space group Im-3m) and H₂ molecules.", "Magnetism: no moments.", "r²SCAN had relaxed the crystal to 13.77 Å³ per atom.", "Band gap (B3LYP): 5.49 eV, indirect, from W to L. The least direct gap is 6.37 eV, at L. On this structure r²SCAN's gap is 4.39 eV, and its least direct gap is 5.25 eV."]}, "run_times": {"this_calculation": ["r²SCAN single point, 4 runs (2 atoms): from 1 s (7×7×7 k-mesh, spin-polarised) to 1 s (5×5×5 k-mesh) on 4 vCPUs (Intel Xeon), summing to 4 s.", "r²SCAN relaxation (2 atoms, 7×7×7 k-mesh, 3 steps): 1 s on 4 vCPUs (Intel Xeon).", "B3LYP relaxation (2 atoms, 5×5×5 k-mesh, 3 steps): 16 s on 16 vCPUs (Intel Xeon).", "r²SCAN single point with band energies, 2 runs (2 atoms, 7×7×7 k-mesh): 1 s (bands at 74 k-points) and 1 s (bands at 6 k-points) on 4 vCPUs (Intel Xeon).", "B3LYP single point with band energies (2 atoms, 6×6×6 k-mesh, bands at 1 k-point): 3 s on 16 vCPUs (Intel Xeon).", "Together these used 5.5 vCPU-minutes."]}}